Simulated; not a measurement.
{"material": "amorphous Y₀.₉Ga₀.₁O₁.₅ on monolayer MoS₂", "family": "amorphous insulators on monolayer channels", "design": {"channel": "MoS2", "host": "Y", "guest": "Ga", "share": 0.1, "nitrogen": 0}, "what": "one periodic stack of amorphous Y₀.₉Ga₀.₁O₁.₅ and monolayer MoS₂, with two interfaces", "formula": "Ga4Mo12Y40H8O70S24", "method": "A stack is periodic, with one perfect trigonal prismatic sheet of 12 formula units between the two faces of a film of the insulator. The film was melted and quenched alone by the learned potential PET-MAD, with every mass set to 25 u, and four hydrogens on each face, which extra anions balance (two H₂O in an oxide). Restraints kept it within 21 Å, the anions apart, and each hydrogen on an anion near its face. That potential, with D3's dispersion, laid the sheet on the film and set the stack's height. Then r²SCAN+rVV10 relaxed its atoms for up to about eight steps at Γ, and r²SCAN at one other k-point lined up the sheet and the film's middle by the potentials at their atoms. The insulator's edges are medians over 6 cells of the glass alone, which PET-MAD quenched and r²SCAN relaxed. They are from PBE0 with 1/ε∞ of exact exchange, in one snapshot of PET-MAD's zero-point and 300 K vibrations. The sheet is cut from the 2H crystal, as r²SCAN+rVV10 relaxes that. Its edges are the free sheet's in HSE06, each moved as spin–orbit coupling moves r²SCAN's. The code is our DFT code, but for the crystal, the spin–orbit shifts and the glass's ε∞, which are VASP's.", "check_against_measurements": {"summary": "This method failed its check, against 20 barriers for holes by photoemission on MoS₂ and WS₂ of one or more layers. A change of insulator was 1.31 eV off (root mean square), where 0.5 was allowed and predicting no change gives 1.28. The values were 1.0 eV off, and the worst, one each of TiO₂ and ZnO, 2.5 eV. Three changes of channel on silica were 0.95 eV off, against 0.57. Six conduction edges by internal photoemission were from 0.4 eV too low to 1.4 eV too high. These figures are from before hydrogen was tethered to the anions in the melt. The channel's gap, which the barrier for electrons subtracts, is unchecked, as are the density, the permittivity and the bonds.", "properties": {}}, "caveats": ["The barriers rest on the dipoles of the film's faces, which the potential and the assumed amount of hydrogen set, and the standard errors leave that out. The potential feels no long-range field, and nothing keeps a film unpolarised. So a stack's barriers are for the film's middle, between faces whose own can differ by 2 eV. An insulator that is grown on a sheet may meet it quite differently, and its screening of the sheet's gap isn't included.", "A stack has a gap if r²SCAN gives it over 0.3 eV at its one k-point. The others are averaged in, and the mean is unsound if they are the majority.", "By our own rule, a cell is partly crystallised if its cations' strongest Bragg peak is over half a perfect crystal's. Glassy ones have 0.15 to 0.4 of it, and some lie between.", "The hybrid's gaps of these glasses can miss those of real films by about 2 eV either way. Silica's is 9.9 eV against a measured 8.9 (Afanas'ev and Stesmans, 2000).", "The quick quench leaves defects in some films, such as molecules of water, or silicon with under four anions."], "this_stack": {"electron_barrier_ev": 3.676, "hole_barrier_ev": -0.084, "r2scan_gap_at_one_k_point_ev": 0.691}, "mean_of_all_stacks": {"electron_barrier_ev": 3.301, "hole_barrier_ev": 0.289, "percent_with_a_gap": 100.0}, "partly_crystallised": false, "strongest_bragg_peak_of_the_cations": 0.356, "closest_pair_across_without_hydrogen": {"atoms": "S–O", "angstrom": 3.02}, "hydrogens_on_no_anion": 0, "oxygens_with_two_or_more_hydrogens": 0, "quench_ps": 14.4, "structure_from_learned_potential": {"lattice_angstrom": [[11.0, 0.0, 0.0], [-5.5, 9.526, 0.0], [0.0, 0.0, 25.304]], "sites_fractional": [["Mo", 0.1546, 0.653, 0.0593], ["S", 0.8231, 0.319, 0.9964], ["S", 0.8186, 0.3178, 0.1197], ["Mo", 0.319, 0.9847, 0.0554], ["S", 0.9882, 0.6498, 0.9977], ["S", 0.986, 0.6523, 0.1196], ["Mo", 0.1537, 0.1517, 0.0571], ["S", 0.8205, 0.8185, 0.9956], ["S", 0.8203, 0.8179, 0.1186], ["Mo", 0.3222, 0.4846, 0.0582], ["S", 0.9871, 0.1531, 0.9967], ["S", 0.988, 0.1495, 0.12], ["Mo", 0.4877, 0.8183, 0.0569], ["S", 0.1505, 0.4822, 0.0007], ["S", 0.1555, 0.4856, 0.1207], ["Mo", 0.4869, 0.3194, 0.055], ["S", 0.1519, 0.9851, 0.9946], ["S", 0.155, 0.9856, 0.1179], ["Mo", 0.655, 0.6518, 0.0567], ["S", 0.319, 0.3194, 0.9949], ["S", 0.3223, 0.3174, 0.1184], ["Mo", 0.8216, 0.9851, 0.0575], ["S", 0.4871, 0.6507, 0.9957], ["S", 0.4902, 0.6522, 0.1181], ["Mo", 0.6545, 0.1523, 0.0566], ["S", 0.3192, 0.816, 0.9957], ["S", 0.3227, 0.8231, 0.1184], ["Mo", 0.8205, 0.4835, 0.0578], ["S", 0.4878, 0.1522, 0.9938], ["S", 0.4837, 0.1524, 0.1155], ["Mo", 0.9869, 0.8186, 0.0572], ["S", 0.657, 0.4865, 0.995], ["S", 0.6526, 0.4834, 0.1178], ["Mo", 0.9848, 0.3155, 0.0598], ["S", 0.6553, 0.985, 0.9954], ["S", 0.6545, 0.9851, 0.1181], ["Y", 0.6058, 0.8497, 0.378], ["O", 0.9697, 0.5566, 0.2818], ["O", 0.1937, 0.9563, 0.3689], ["Y", 0.4053, 0.5581, 0.8372], ["Y", 0.1325, 0.7782, 0.3145], ["O", 0.2035, 0.4599, 0.2932], ["O", 0.5923, 0.6542, 0.7868], ["O", 0.9263, 0.7494, 0.334], ["O", 0.6079, 0.5115, 0.2515], ["O", 0.3146, 0.4357, 0.6976], ["O", 0.1414, 0.4517, 0.4629], ["Y", 0.7481, 0.7781, 0.5976], ["O", 0.6079, 0.1557, 0.2189], ["Y", 0.2674, 0.5105, 0.3859], ["Y", 0.54, 0.5322, 0.7084], ["O", 0.5248, 0.4697, 0.8718], ["Y", 0.6756, 0.3846, 0.5653], ["Y", 0.3895, 0.914, 0.7634], ["Y", 0.9818, 0.546, 0.429], ["O", 0.3338, 0.7585, 0.6893], ["O", 0.4715, 0.3298, 0.7527], ["Y", 0.2122, 0.6785, 0.6105], ["O", 0.5428, 0.1039, 0.8077], ["Y", 0.6735, 0.6231, 0.4747], ["Y", 0.3546, 0.1604, 0.334], ["O", 0.9708, 0.7065, 0.8773], ["Y", 0.2981, 0.3444, 0.6108], ["Y", 0.5129, 0.298, 0.2256], ["O", 0.8503, 0.8576, 0.8463], ["O", 0.5303, 0.4105, 0.6359], ["Y", 0.4281, 0.5478, 0.2681], ["Y", 0.4975, 0.2672, 0.8334], ["O", 0.8343, 0.1533, 0.491], ["O", 0.9597, 0.9294, 0.5573], ["O", 0.0154, 0.3864, 0.3713], ["Y", 0.9765, 0.898, 0.4013], ["O", 0.1019, 0.6169, 0.5338], ["Y", 0.2034, 0.5445, 0.7293], ["O", 0.3148, 0.2643, 0.2606], ["O", 0.7666, 0.9953, 0.7852], ["Y", 0.3462, 0.2836, 0.4565], ["Y", 0.0896, 0.9509, 0.8367], ["O", 0.4376, 0.7295, 0.2322], ["Y", 0.3609, 0.021, 0.5558], ["O", 0.4759, 0.637, 0.3441], ["Y", 0.6578, 0.2541, 0.4399], ["Y", 0.5409, 0.8862, 0.6483], ["O", 0.6198, 0.7421, 0.6728], ["O", 0.7795, 0.4418, 0.3856], ["O", 0.1653, 0.1521, 0.661], ["O", 0.5848, 0.0482, 0.7058], ["O", 0.4355, 0.1697, 0.4117], ["O", 0.9661, 0.0643, 0.3518], ["Ga", 0.0201, 0.4301, 0.2994], ["O", 0.5176, 0.0636, 0.4924], ["O", 0.2621, 0.2975, 0.3695], ["Y", 0.9402, 0.1037, 0.6367], ["Y", 0.7342, 0.6159, 0.8426], ["O", 0.318, 0.9746, 0.2771], ["Y", 0.6405, 0.961, 0.5136], ["O", 0.8429, 0.3457, 0.5981], ["Y", 0.0141, 0.7596, 0.5327], ["O", 0.923, 0.2512, 0.2718], ["Ga", 0.8968, 0.3698, 0.6659], ["O", 0.9219, 0.233, 0.6982], ["Y", 0.1381, 0.6531, 0.8454], ["Y", 0.2358, 0.2165, 0.748], ["Y", 0.7439, 0.1629, 0.7665], ["O", 0.834, 0.4036, 0.4909], ["O", 0.5701, 0.3815, 0.49], ["O", 0.0583, 0.5378, 0.6688], ["O", 0.5799, 0.2719, 0.3031], ["O", 0.4584, 0.8114, 0.4449], ["O", 0.4223, 0.8442, 0.5718], ["O", 0.2053, 0.9157, 0.4904], ["O", 0.0857, 0.1155, 0.457], ["O", 0.3205, 0.0459, 0.7159], ["Y", 0.1075, 0.2234, 0.2978], ["Y", 0.3349, 0.9256, 0.4292], ["O", 0.4233, 0.5134, 0.4542], ["O", 0.7329, 0.4176, 0.823], ["O", 0.0472, 0.9884, 0.7579], ["O", 0.5309, 0.1701, 0.6041], ["Y", 0.9905, 0.3695, 0.5329], ["O", 0.2483, 0.5633, 0.8919], ["Ga", 0.0854, 0.0993, 0.5288], ["O", 0.6033, 0.9307, 0.2967], ["O", 0.1684, 0.8569, 0.606], ["O", 0.0681, 0.2324, 0.5712], ["O", 0.73, 0.9765, 0.597], ["O", 0.781, 0.6202, 0.5568], ["Y", 0.703, 0.1546, 0.2991], ["O", 0.8293, 0.6536, 0.7559], ["O", 0.8986, 0.8961, 0.6654], ["O", 0.9176, 0.7053, 0.4538], ["Y", 0.8017, 0.8463, 0.7461], ["O", 0.2811, 0.5228, 0.5826], ["O", 0.5979, 0.73, 0.5296], ["O", 0.7581, 0.3614, 0.7122], ["O", 0.2646, 0.1616, 0.8317], ["Ga", 0.8475, 0.4985, 0.7645], ["O", 0.706, 0.1049, 0.386], ["Y", 0.7707, 0.536, 0.3132], ["O", 0.0166, 0.5126, 0.7823], ["O", 0.2837, 0.1912, 0.5418], ["O", 0.2083, 0.3844, 0.7954], ["Y", 0.1144, 0.9359, 0.6771], ["O", 0.7518, 0.8283, 0.4268], ["O", 0.1907, 0.6958, 0.3827], ["O", 0.323, 0.6874, 0.7965], ["Y", 0.3605, 0.6315, 0.5075], ["Y", 0.5238, 0.2147, 0.6855], ["Y", 0.9423, 0.1857, 0.4164], ["O", 0.2081, 0.8557, 0.8143], ["H", 0.3837, 0.9739, 0.2521], ["H", 0.6273, 0.1169, 0.1882], ["H", 0.4411, 0.7574, 0.1962], ["H", 0.5448, 0.8621, 0.2689], ["H", 0.2237, 0.5208, 0.9264], ["H", 0.9604, 0.7016, 0.9153], ["H", 0.1408, 0.3468, 0.8235], ["H", 0.8102, 0.9181, 0.8375]]}, "structure_after_r2scan": {"lattice_angstrom": [[11.0, 0.0, 0.0], [-5.5, 9.526, 0.0], [0.0, 0.0, 25.304]], "sites_fractional": [["Mo", 0.1213, 0.5789, 0.0575], ["S", 0.7882, 0.2451, 0.9947], ["S", 0.7887, 0.245, 0.1181], ["Mo", 0.2866, 0.9121, 0.0564], ["S", 0.955, 0.577, 0.9955], ["S", 0.9538, 0.5787, 0.1187], ["Mo", 0.1208, 0.079, 0.0566], ["S", 0.7867, 0.7445, 0.9944], ["S", 0.7872, 0.745, 0.1182], ["Mo", 0.289, 0.4126, 0.0568], ["S", 0.9541, 0.0784, 0.9948], ["S", 0.9539, 0.0776, 0.1186], ["Mo", 0.4545, 0.7456, 0.057], ["S", 0.12, 0.4108, 0.9965], ["S", 0.1214, 0.4114, 0.119], ["Mo", 0.454, 0.2451, 0.0556], ["S", 0.1206, 0.9128, 0.9947], ["S", 0.1198, 0.9115, 0.1183], ["Mo", 0.6206, 0.5785, 0.0563], ["S", 0.2873, 0.2461, 0.9945], ["S", 0.2885, 0.2454, 0.1182], ["Mo", 0.7874, 0.9117, 0.0564], ["S", 0.4547, 0.5794, 0.9948], ["S", 0.4551, 0.5789, 0.1186], ["Mo", 0.6212, 0.0788, 0.0562], ["S", 0.2872, 0.7459, 0.9956], ["S", 0.2879, 0.7465, 0.1187], ["Mo", 0.7881, 0.411, 0.0568], ["S", 0.4539, 0.0781, 0.9942], ["S", 0.4526, 0.078, 0.1173], ["Mo", 0.9536, 0.7447, 0.0564], ["S", 0.6221, 0.4122, 0.9945], ["S", 0.6208, 0.4114, 0.1176], ["Mo", 0.9538, 0.244, 0.057], ["S", 0.6205, 0.9115, 0.9947], ["S", 0.6216, 0.9126, 0.1184], ["Y", 0.6177, 0.8747, 0.3785], ["O", 0.9844, 0.5862, 0.2797], ["O", 0.2014, 0.9775, 0.3702], ["Y", 0.4158, 0.5769, 0.8364], ["Y", 0.1405, 0.8039, 0.3152], ["O", 0.2218, 0.4951, 0.2891], ["O", 0.6041, 0.6712, 0.7865], ["O", 0.9333, 0.7698, 0.3352], ["O", 0.6208, 0.5262, 0.2496], ["O", 0.3218, 0.4562, 0.6974], ["O", 0.1394, 0.4654, 0.4605], ["Y", 0.7582, 0.7999, 0.5977], ["O", 0.6209, 0.1788, 0.2191], ["Y", 0.281, 0.5382, 0.3863], ["Y", 0.5452, 0.552, 0.7068], ["O", 0.5373, 0.4932, 0.8739], ["Y", 0.6825, 0.4056, 0.5646], ["Y", 0.3997, 0.9359, 0.7632], ["Y", 0.9925, 0.5659, 0.4283], ["O", 0.3437, 0.7798, 0.6898], ["O", 0.4799, 0.3521, 0.7523], ["Y", 0.2207, 0.7002, 0.6111], ["O", 0.554, 0.1276, 0.8067], ["Y", 0.6811, 0.647, 0.4756], ["Y", 0.3569, 0.1827, 0.3365], ["O", 0.9837, 0.7258, 0.8802], ["Y", 0.3057, 0.3651, 0.6104], ["Y", 0.5159, 0.3093, 0.229], ["O", 0.8613, 0.8802, 0.849], ["O", 0.5379, 0.432, 0.6353], ["Y", 0.4438, 0.5664, 0.269], ["Y", 0.5079, 0.2897, 0.8316], ["O", 0.8477, 0.1748, 0.4924], ["O", 0.9688, 0.9494, 0.5564], ["O", 0.037, 0.402, 0.3655], ["Y", 0.9849, 0.9206, 0.4032], ["O", 0.1147, 0.6394, 0.5329], ["Y", 0.2124, 0.5654, 0.7297], ["O", 0.3244, 0.2936, 0.2622], ["O", 0.7779, 0.0166, 0.7845], ["Y", 0.3558, 0.3083, 0.4577], ["Y", 0.0991, 0.9694, 0.8342], ["O", 0.474, 0.7441, 0.2214], ["Y", 0.3698, 0.0413, 0.556], ["O", 0.4933, 0.6612, 0.3442], ["Y", 0.6659, 0.2756, 0.4396], ["Y", 0.5507, 0.9082, 0.6481], ["O", 0.6304, 0.7647, 0.6734], ["O", 0.799, 0.4517, 0.3805], ["O", 0.1742, 0.1734, 0.6608], ["O", 0.5941, 0.0704, 0.7055], ["O", 0.4419, 0.1909, 0.4126], ["O", 0.9771, 0.0887, 0.353], ["Ga", 0.0371, 0.4605, 0.2958], ["O", 0.528, 0.0854, 0.4922], ["O", 0.2751, 0.325, 0.3705], ["Y", 0.9494, 0.1252, 0.6369], ["Y", 0.7468, 0.6387, 0.8433], ["O", 0.3202, 0.0017, 0.2735], ["Y", 0.6538, 0.9846, 0.5136], ["O", 0.8525, 0.3725, 0.5982], ["Y", 0.0225, 0.7787, 0.5323], ["O", 0.9339, 0.2801, 0.2689], ["Ga", 0.9054, 0.3944, 0.6661], ["O", 0.93, 0.256, 0.6976], ["Y", 0.1491, 0.6715, 0.8461], ["Y", 0.2441, 0.2365, 0.7474], ["Y", 0.7545, 0.1837, 0.7656], ["O", 0.8426, 0.4243, 0.4899], ["O", 0.5809, 0.4061, 0.4883], ["O", 0.0668, 0.5627, 0.6704], ["O", 0.5829, 0.2885, 0.3056], ["O", 0.466, 0.8315, 0.4435], ["O", 0.43, 0.8644, 0.5719], ["O", 0.2139, 0.9365, 0.4904], ["O", 0.0976, 0.1379, 0.4572], ["O", 0.3293, 0.0674, 0.7163], ["Y", 0.1158, 0.2547, 0.3011], ["Y", 0.3452, 0.9485, 0.4297], ["O", 0.429, 0.5367, 0.4557], ["O", 0.7435, 0.4409, 0.8235], ["O", 0.0566, 0.0106, 0.7569], ["O", 0.5379, 0.1922, 0.6041], ["Y", 0.9998, 0.3918, 0.5332], ["O", 0.2585, 0.5799, 0.8945], ["Ga", 0.0949, 0.1206, 0.5292], ["O", 0.606, 0.9578, 0.2971], ["O", 0.1766, 0.8775, 0.6054], ["O", 0.0765, 0.2535, 0.5713], ["O", 0.7402, 0.9986, 0.5973], ["O", 0.7881, 0.6411, 0.556], ["Y", 0.7188, 0.1854, 0.3026], ["O", 0.8553, 0.6847, 0.7601], ["O", 0.9089, 0.9175, 0.6651], ["O", 0.9247, 0.7228, 0.453], ["Y", 0.8105, 0.8655, 0.7456], ["O", 0.2871, 0.543, 0.5826], ["O", 0.6064, 0.7541, 0.5302], ["O", 0.7678, 0.3862, 0.713], ["O", 0.274, 0.1801, 0.8318], ["Ga", 0.8606, 0.5217, 0.7656], ["O", 0.7167, 0.1268, 0.387], ["Y", 0.7837, 0.5586, 0.3123], ["O", 0.027, 0.5295, 0.7842], ["O", 0.2937, 0.2128, 0.5422], ["O", 0.218, 0.4041, 0.7956], ["Y", 0.1241, 0.9571, 0.6764], ["O", 0.7618, 0.8535, 0.4286], ["O", 0.1986, 0.7158, 0.3814], ["O", 0.3345, 0.7075, 0.7977], ["Y", 0.3707, 0.6581, 0.5088], ["Y", 0.5332, 0.2364, 0.6855], ["Y", 0.9589, 0.2135, 0.4186], ["O", 0.2195, 0.8738, 0.8154], ["H", 0.3987, 0.0025, 0.2559], ["H", 0.6303, 0.1147, 0.1961], ["H", 0.3977, 0.7581, 0.2114], ["H", 0.5648, 0.8909, 0.2678], ["H", 0.2186, 0.5133, 0.9229], ["H", 0.9744, 0.7332, 0.9177], ["H", 0.1481, 0.3647, 0.823], ["H", 0.8224, 0.9405, 0.8388]]}, "definitions": "The barrier for holes is the channel's valence edge less the insulator's, and that for electrons is the insulator's conduction edge less the channel's. By our own rule, the glass's valence edge passes over one filled level for every 20 anions, which in oxides usually puts it 0.2 to 0.7 eV under the highest, and with nitrogen can put it further. Its conduction edge passes over up to as many empty levels that are spread over fewer than ten atoms.", "run_times": ["r²SCAN and HSE06 on the channel in our DFT code, 2 runs (3 to 12 atoms): 8 to 30 s each on 16 vCPUs (AMD EPYC, Intel Xeon).", "melt, quench and vibrations of the glass with PET-MAD, 6 runs (100 atoms): 735 to 2,559 s each on 4 vCPUs (AMD EPYC, Intel Xeon).", "r²SCAN relaxation of the glass in our DFT code, 6 runs (100 atoms): 115 to 402 s each on 16 vCPUs (AMD EPYC, Intel Xeon).", "levels of the glass in our DFT code, once with HSE06 and twice with dielectric-dependent PBE0, 6 runs (100 atoms): 218 to 368 s each on 16 vCPUs (AMD EPYC).", "melt and quench of the film with PET-MAD, 16 runs (122 atoms): 1,410 to 2,651 s each on 4 vCPUs (AMD EPYC).", "relaxation of the sheet on the film with PET-MAD and D3, 16 runs (158 atoms): 392 to 1,080 s each on 4 vCPUs (AMD EPYC).", "r²SCAN+rVV10 relaxation of the stack in our DFT code, 16 runs (158 atoms): 68 to 136 s each on 16 vCPUs (AMD EPYC, Intel Xeon)."]}